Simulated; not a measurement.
{"formula": "ZrCuZn", "space_group": "P-62m", "property": "optical response and colour of a metal", "method": {"name": "r²SCAN", "program": "dft", "known_error": "In our tests on 21 metals, its reflectance near 633 nm missed the measured one by 4 percentage points in the median, but by 19 to 28 in copper, TiN and AuAl₂, and in an earlier test by 38 in VN."}, "notes": ["The spectrum is that of independent particles, without local fields or spin–orbit coupling. The free electrons' damping isn't calculated, but taken as 0.1 eV. The transitions between bands are smeared by 0.1 eV, and their lifetimes, which would smooth peaks and dips, are left out.", "A reflectance is a flat surface's at normal incidence, and the colour is that of its mirror reflection in daylight. They and ε are means over polarisations. The film is free-standing and has that mean ε, and the sunlight is AM1.5G. The sphere is far smaller than the wavelength, and a value for a range is a mean over photon energy.", "r²SCAN puts the filled d bands of Cu too high, so any transitions from them begin too low, in a true metal by some tenths of an eV.", "The lowest plasmon is taken as the first energy at which ε₁ rises through zero with an ε₂ under 2, or under 5 if that zero is sharp. The strongest peak of energy loss can lie far higher. Over 8 eV ε₁ often grazes zero, so the plasmon can be many eV wide, and another zero could have counted. Its energy hasn't been tested against measurement."], "structure": {"cell": {"a": 6.81, "c": 3.596}, "sites": [["Zr", "3f", 0.4088, 0, 0], ["Cu", "1a", 0, 0, 0], ["Cu", "2d", "1/3", "2/3", 0.5], ["Zn", "3g", 0.7454, 0, 0.5]], "relaxed_in": "r²SCAN", "starting_structure": "a calculated one from the Alexandria database"}, "values": {"unscreened_plasma_energy_of_free_electrons_eV": 3.05, "least_unscreened_plasma_energy_over_polarisations_eV": 1.87, "polarisation_of_plasmon_and_onset": "along c", "lowest_plasmon_eV": 14.33, "interband_onset_eV": null, "reflectance_percent": {"450 nm": 54, "550 nm": 60, "633 nm": 60, "650 nm": 59}, "permittivity_at_633_nm": {"ε1": -0.72, "ε2": 30}, "interband_ε2": {"0.5 eV": 45, "0.75 eV": 29, "1 eV": 24, "1.25 eV": 28, "1.5 eV": 34, "2 eV": 28, "3 eV": 9.1, "5 eV": 9.5}, "plasmonic_quality_−ε1/ε2_at_633_nm": 0.02, "colour_CIELAB": {"L*": 82, "a*": -1, "b*": 5, "C*": 5}, "sunlight_absorbed_by_an_opaque_piece_percent": 43, "daylight_through_a_10_nm_film_percent": 19, "width_of_hyperbolic_range_eV": 0.0, "absorption_of_a_small_sphere_in_water_um2_per_um3": {"400 to 700 nm": 17, "700 to 1350 nm": 4.3}, "mean_interband_ε2_from_800_to_2500_nm": 30}, "ground_state": {"method": "r²SCAN", "program": "dft", "energy_above_hull_meV_per_atom": 4, "magnetic_order": "none"}, "notes_on_the_results": {"notes": ["The free electrons' plasma energy is 3.05 eV (1.9 across c and 4.6 along c). The plasmon is given for light polarised along c, where the crystal conducts best. That polarisation's ε₁ first rises through zero at 1.17 eV, but with an ε₂ of 20 that is too damped to count as a plasmon. The lowest zero that is sharp, or has little loss, is the plasmon at 14.33 eV.", "Up to 8 eV, the mean ε₂ of the transitions between bands has a local peak of 36 at 1.4 eV. For light polarised along c, the ε₂ of the transitions between bands is already over 1 at 0.3 eV, the lowest energy that is looked at, so no onset is given. A clear window, in which it stays under 1 just above the plasmon, is looked for only where the plasmon lies under 5 eV.", "At 633 nm, depending on the polarisation, it reflects 61% across c and 59% along c, a contrast of 2 points.", "The absorption of a small sphere of it in water has no strong, clear peak between 0.5 and 5 eV, but rises to 49 μm² per μm³ by 5 eV. The sphere's plasmon needs ε₁ near −3.5 and a small ε₂.", "From 0.3 eV, the lowest energy that is looked at, to 1.17 eV, ε₁ is negative for one polarisation and positive for another, and that is the widest of several such stretches. But to count as hyperbolic it has to be larger in size than ε₂ in both, and no such range is 0.05 eV wide. Within that stretch it comes nearest at 0.85 eV, where ε is 11 + 28i across c and −9.8 + 24i along c."]}, "run_times": {"this_property": ["r²SCAN single point with independent-particle optics (9 atoms, 588 k-points, 125 bands, k·p interpolation between the k-points): 88 s on 4 vCPUs (AMD EPYC)."]}}